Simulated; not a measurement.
{"formula": "HgCd4Te5", "space_group": "R3m", "property": "electric field gradients and quadrupole couplings", "method": {"name": "r²SCAN+rVV10", "program": "dft", "known_error": "These runs use's own PAW data, which differ from the ground state's."}, "notes": ["The gradients are for atoms at rest. Vzz is the tensor's principal value of largest size. A coupling is the size of eQVzz/h, for the isotope's tabulated quadrupole moment Q (Stone, IAEA, INDC(NDS)-0833, 2021). A site's number counts its element's sites in the structure's order.", "Spin–orbit coupling is left out, which can move the gradients at and beside Hg and Te. In our tests it moved some heavy elements' by next to nothing, and Bi's in Bi₂Se₃ by over half.", "We haven't compared a gradient at Hg with measurement, so the known error doesn't cover it.", "The remaining notes are on the crystal's structure and ground state.", "The ground state's two gaps alone don't show whether spin–orbit coupling has inverted the bands.", "Without spin–orbit coupling, a narrow gap in r²SCAN+rVV10 of a compound of Sb, Te, Hg or Tl can be too wide as well as too narrow.", "With spin–orbit coupling a gap in r²SCAN+rVV10 is usually too narrow, unless the bands are inverted, so it needn't be nearer the real one than the gap without."], "structure": {"cell": {"a": 4.61, "c": 56.436}, "sites": [["Hg", "3a", 0, 0, 0], ["Cd", "3a", 0, 0, 0.2], ["Cd", "3a", 0, 0, 0.3999], ["Cd", "3a", 0, 0, 0.5999], ["Cd", "3a", 0, 0, 0.8], ["Te", "3a", 0, 0, 0.0501], ["Te", "3a", 0, 0, 0.25], ["Te", "3a", 0, 0, 0.45], ["Te", "3a", 0, 0, 0.6499], ["Te", "3a", 0, 0, 0.85]], "relaxed_in": "r²SCAN+rVV10", "starting_structure": "a calculated one from the Alexandria database"}, "values": {"sites": {"Hg": {"Vzz_1e21_V_per_m2": -0.37, "asymmetry": 0.0, "Vzz_axis": "along c (towards a neighbouring Te)", "isotope": "201Hg", "quadrupole_coupling_size_MHz": 3.48, "highest_NQR_line_MHz": 1.74}, "Cd1": {"Vzz_1e21_V_per_m2": 0.084, "asymmetry": 0.0}, "Cd2": {"Vzz_1e21_V_per_m2": 0.33, "asymmetry": 0.0}, "Cd3": {"Vzz_1e21_V_per_m2": 0.027, "asymmetry": 0.0}, "Cd4": {"Vzz_1e21_V_per_m2": 0.063, "asymmetry": 0.0}, "Te1": {"Vzz_1e21_V_per_m2": 7.6, "asymmetry": 0.0}, "Te2": {"Vzz_1e21_V_per_m2": 0.083, "asymmetry": 0.0}, "Te3": {"Vzz_1e21_V_per_m2": 0.065, "asymmetry": 0.0}, "Te4": {"Vzz_1e21_V_per_m2": -8.15, "asymmetry": 0.0}, "Te5": {"Vzz_1e21_V_per_m2": -0.019, "asymmetry": 0.0}}}, "ground_state": {"method": "r²SCAN+rVV10", "program": "dft", "energy_above_hull_meV_per_atom": 2, "magnetic_order": "none"}, "run_times": {"this_property": ["r²SCAN+rVV10 single point with electric field gradients (10 atoms, 128 k-points): 32 s on 4 vCPUs (Intel Xeon)."]}}